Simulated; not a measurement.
{"formula": "GaSiSe3", "space_group": "C2/m", "property": "effective masses", "method": {"name": "r²SCAN+rVV10 without spin–orbit coupling or phonons, as the bare bands' conductivity masses, averaged over each edge's carriers at 300 K", "program": "The DFT code and BoltzTraP2 26.3.1", "known_error": "In our tests against HSE06 with spin–orbit coupling, r²SCAN's mean masses were 8% off for the electrons of 12 semiconductors and 13% off for the holes of nine, which were mostly too light."}, "notes": ["A carrier's mass is the harmonic mean over directions.", "The distance to the next band is the least at one k-point, among the states within 0.1 eV of the edge.", "Coordinates of k are in the reciprocal axes of the conventional cell.", "The remaining notes are on the crystal's structure and ground state.", "The gap in r²SCAN+rVV10 is typically 20 to 30% too narrow, by our tests."], "values": {"electron_mass_mₑ": 0.91, "electron_masses_by_direction_mₑ": {"along b": 0.67, "at 8° from the normal to the ab plane": 0.72, "at 8° from a": 2.4}, "electron_density_of_states_mass_mₑ": 2.0, "effective_density_of_conduction_states_at_300_K_per_cm3": 7e+19, "conduction_bottom_at": "near k = (0.35, 0.49, 0.06)", "distance_to_the_next_conduction_band_eV": 0.18, "hole_mass_mₑ": 0.88, "hole_masses_by_direction_mₑ": {"along b": 0.62, "at 9° from a": 0.86, "at 9° from the normal to the ab plane": 1.6}, "hole_density_of_states_mass_mₑ": 1.5, "effective_density_of_valence_states_at_300_K_per_cm3": 4.6e+19, "valence_top_at": "near k = (0, 0.16, 0)", "distance_to_the_next_valence_band_eV": 0.14}, "structure": {"cell": {"a": 14.112, "b": 3.594, "c": 9.752, "beta": 98.57}, "sites": [["Ga", "4i", 0.0775, 0, 0.4628], ["Si", "4i", 0.4118, 0, 0.2057], ["Se", "4i", 0.1332, 0, 0.9375], ["Se", "4i", 0.3232, 0, 0.3848], ["Se", "4i", 0.4253, 0, 0.7286]], "relaxed_in": "r²SCAN+rVV10", "starting_structure": "a calculated one from the Alexandria database"}, "ground_state": {"method": "r²SCAN+rVV10", "program": "dft", "energy_above_hull_meV_per_atom": 74, "magnetic_order": "none"}, "run_times": {"this_property": ["r²SCAN+rVV10 single point with band energies, 5 runs (10 atoms, 40 k-points): from 8 s (bands at 69 k-points) to 16 s (bands at 320 k-points) on 16 vCPUs (AMD EPYC), summing to 58 s.", "r²SCAN+rVV10 single point with band energies (10 atoms, 40 k-points, bands at 1 k-point): 10 s on 4 vCPUs (AMD EPYC).", "BoltzTraP2, band interpolation and Boltzmann transport (10 atoms, 5 bands, 563 irreducible k-points): 9 s on 4 vCPUs (AMD EPYC).", "Together these used 17 vCPU-minutes."]}}